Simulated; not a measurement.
{"formula": "Zn2OS", "space_group": "I-42d", "property": "orbital make-up of the electronic states", "method": {"name": "r²SCAN, with Löwdin's projections of the states", "program": "our DFT code", "known_error": "In our tests on 61 crystals, our DFT code and VASP agreed within 0.05 eV on a centre and 1 point on a share nine times in ten, but another choice of orbitals often changes a share by 10 to 60% of itself, and typically moves a centre by 0.1 eV, or by 0.3 for an early metal's d and 0.7 for a metal's p."}, "notes": ["Our DFT code projects the states on free atoms' orbitals, made orthogonal by Löwdin's method, and our own script averages over energy, so counts and shares are approximate.", "A shell's centre is the mean energy of the middle 80% of its filled states, over all its element's atoms, and its marks are the means around their 10% and 90% points. Its count includes its share of the bonds, so a formally empty shell has one too.", "What a shell has below the lowest energy that is counted, as in the 2s bands of N, O and F, is left out, so its count can be short.", "In our tests against measurement (in arXiv:1505.05245 and arXiv:2007.11150), r²SCAN put the d states of Zn and Cd 1.6 to 3.2 eV too high.", "Energies are from the valence-band top, and states are counted down to −12 eV, or −17 for Zn 3d. A shell may have gaps between its marks, so its centre is a mean and needn't be a level. Weight in a distant band can pull a mark far out, and the centre too.", "The shares of the highest filled and the lowest empty state are means over any states that are degenerate with them. Those within 0.3 eV can differ, since a flatter band nearby can outweigh that state.", "The remaining notes are on the crystal's structure and ground state.", "The gap of an oxide of Zn, Cd, In or tetravalent Sn in r²SCAN is often half the real one."], "caution": "Some of these results are doubtful; see the notes after them.", "values": {"filled_shells": {"Zn 3d": {"electrons_per_atom": 10.0, "centre_eV": -5.63, "lower_mark_eV": -6.3, "upper_mark_eV": -4.0}, "O 2p": {"electrons_per_atom": 5.4, "centre_eV": -3.47, "lower_mark_eV": -6.4, "upper_mark_eV": -1.2}, "S 3p": {"electrons_per_atom": 5.2, "centre_eV": -2.41, "lower_mark_eV": -5.8, "upper_mark_eV": -0.5}}, "shares_within_0.3_eV_of_the_valence_band_top_percent": {"S 3p": 64, "O 2p": 21, "Zn 3d": 12, "the rest": 3}, "shares_within_0.3_eV_of_the_conduction_band_bottom_percent": {"S 3p": 4, "O 2p": 3, "Zn 3d": 1, "the rest": 93}, "shares_of_the_highest_filled_state_percent": {"S 3p": 61, "O 2p": 24, "Zn 3d": 12, "the rest": 3}, "shares_of_the_lowest_empty_state_percent": {"the rest": 100}}, "structure": {"cell": {"a": 4.958, "c": 9.901}, "sites": [["Zn", "8d", 0.1943, 0.25, 0.125], ["O", "4a", 0, 0, 0], ["S", "4b", 0, 0, 0.5]], "relaxed_in": "r²SCAN", "starting_structure": "a calculated one from the Open Quantum Materials Database"}, "ground_state": {"method": "r²SCAN", "program": "our DFT code", "energy_above_hull_meV_per_atom": 65, "magnetic_order": "none"}, "notes_on_the_results": {"notes": ["The rest of the states lies in shells that aren't named, such as most elements' outer s, or in no orbital, as between the atoms. At the conduction-band bottom it is so large that the named shells are a poor description. Most metals' empty p shells aren't projected on, so their neighbours' counts and shares take in part of that weight."]}, "run_times": {"this_property": ["Our DFT code, r²SCAN single point with density of states (8 atoms, 6×6×6 k-mesh, 13×13×13 k-mesh for the density of states): 11 s on 16 vCPUs (AMD EPYC)."]}}